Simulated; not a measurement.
{"formula": "RbNdS2", "space_group": "R-3m", "property": "Bader charges", "method": {"name": "r²SCAN+rVV10, with Bader's analysis of the density", "program": "our DFT code", "known_error": "In our tests on ten compounds of lanthanides with 4f in the core, our DFT code's charge on the lanthanide was 0.03 to 0.08 e higher than VASP's, and no other element's differed by more."}, "notes": ["A Bader charge is not an oxidation state: in a salt it's usually smaller, and in an alloy it also counts how the atoms share the space.", "Our own script averages the atoms' charges, and gives any maximum of the density on a bond between two like atoms of a non-metal or metalloid to those atoms.", "The remaining notes are on the crystal's structure and ground state.", "Nd is calculated as trivalent, with its 4f electrons held in the core, so their moment and levels are left out. Its PAW file is pslibrary's, regenerated with an added f projector that was set by agreement with VASP.", "The gap in r²SCAN+rVV10 is usually too narrow, but the 4f levels that are left out, above all Pr's and Tb's, can really lie inside a wide gap, and make the real one narrower still."], "structure": {"cell": {"a": 4.193, "c": 22.887}, "sites": [["Rb", "3a", 0, 0, 0], ["Nd", "3b", 0, 0, 0.5], ["S", "6c", 0, 0, 0.2334]], "relaxed_in": "r²SCAN+rVV10", "starting_structure": "a measured one from the Crystallography Open Database"}, "values": {"mean_charges_e": {"Rb": 0.8, "Nd": 1.96, "S": -1.38}, "mean_basin_volumes_Å3": {"Rb": 27.8, "Nd": 19.4, "S": 34.5}}, "ground_state": {"method": "r²SCAN+rVV10", "program": "our DFT code", "energy_above_hull_meV_per_atom": 0, "magnetic_order_without_4f_moments": "none"}, "run_times": {"this_property": ["Our DFT code, r²SCAN+rVV10 single point with Bader charges (4 atoms, 392 k-points): 10 s on 4 vCPUs (AMD EPYC)."]}}